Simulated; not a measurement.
{"formula": "MnSn2S4", "space_group": "Imma", "property": "orbital make-up of the electronic states", "method": {"name": "r²SCAN, with Löwdin's projections of the states", "program": "our DFT code", "known_error": "In our tests on 61 crystals, our DFT code and VASP agreed within 0.05 eV on a centre and 1 point on a share nine times in ten, but another choice of orbitals often changes a share by 10 to 60% of itself, and typically moves a centre by 0.1 eV, or by 0.3 for an early metal's d and 0.7 for a metal's p."}, "notes": ["Our DFT code projects the states on free atoms' orbitals, made orthogonal by Löwdin's method, and our own script averages over energy, so counts and shares are approximate.", "A shell's centre is the mean energy of the middle 80% of its filled states, over all its element's atoms, and its marks are the means around their 10% and 90% points. Its count includes its share of the bonds, so a formally empty shell has one too.", "Energies are from the Fermi level, and states are counted down to −12 eV, or −17 for Sn 5s, Sn 5p and S 3p. A shell may have gaps between its marks, so its centre is a mean and needn't be a level. Weight in a distant band can pull a mark far out, and the centre too.", "Densities of states are of both spins, and are converged to about 5%, except beside narrow peaks and in dips. Those at the Fermi level are averaged over about 0.1 eV, so beside a steep edge they take in its tail.", "The rest of the states lies in shells that aren't named, such as most elements' outer s, or in no orbital, as between the atoms. Most metals' empty p shells aren't projected on, so their neighbours' counts and shares take in part of that weight.", "These states are calculated without spin–orbit coupling, which would split Sn 5p.", "The remaining notes are on the crystal's structure and ground state.", "Without a U, r²SCAN can turn an insulating sulfide or selenide with moments into a metal, as r²SCAN did GaV₄S₈ in our tests, though most such metals had no gap in HSE06 either.", "r²SCAN can give a metal moments that are too large, or that the real one lacks, and can choose the wrong order."], "structure": {"cell": {"a": 7.44, "b": 8.644, "c": 9.772}, "sites": [["Mn", "4c", 0.25, 0.25, 0.25], ["Sn", "4a", 0, 0, 0], ["Sn", "4e", 0, 0.25, 0.6846], ["S", "8h", 0, 0.0585, 0.2609], ["S", "8i", 0.2274, 0.25, -0.0144]], "relaxed_in": "r²SCAN", "starting_structure": "a calculated one from the Alexandria database"}, "values": {"filled_shells": {"Mn 3d": {"electrons_per_atom": 5.3, "centre_eV": -3.32, "lower_mark_eV": -4.9, "upper_mark_eV": -1.3}, "Sn 5s": {"electrons_per_atom": 1.6, "centre_eV": -6.68, "lower_mark_eV": -11.7, "upper_mark_eV": -0.9}, "Sn 5p": {"electrons_per_atom": 1.8, "centre_eV": null, "lower_mark_eV": null, "upper_mark_eV": -2.2}, "S 3p": {"electrons_per_atom": 4.7, "centre_eV": -3.68, "lower_mark_eV": -6.4, "upper_mark_eV": -1.5}}, "states_at_the_fermi_level_per_eV_per_atom": 0.35, "mean_states_per_eV_per_atom_in_ranges_from_the_fermi_level": {"−1.5 to 0 eV": 0.31, "−0.3 to 0 eV": 0.31, "0 to 0.3 eV": 0.38, "0 to 1.5 eV": 0.22}, "shares_at_the_fermi_level_percent": {"S 3p": 54, "Sn 5s": 21, "Mn 3d": 15, "Sn 5p": 5, "the rest": 5}, "states_at_the_fermi_level_per_eV_per_atom_of_its_element": {"Mn 3d": 0.36, "Sn 5s": 0.26, "Sn 5p": 0.06, "S 3p": 0.34}}, "ground_state": {"method": "r²SCAN", "program": "our DFT code", "energy_above_hull_meV_per_atom": 112, "magnetic_order": "ferromagnetic"}, "notes_on_the_results": {"notes": ["Part of Sn 5p lies far down, among the s bands, which pull its lower mark down to −13.8 eV, and can pull its centre too, which comes out at −6.03 eV, so neither is given as a value.", "Within 1.5 eV of the Fermi level the density of states, per eV and atom and averaged over about 0.1 eV, is highest (0.42) at −0.80 eV. Within 1.5 eV of the Fermi level it is lowest (0.026) at +1.15 eV."]}, "run_times": {"this_property": ["Our DFT code, r²SCAN single point with density of states (14 atoms, 6×6×6 k-mesh, 11×11×11 k-mesh for the density of states, spin-polarised): 61 s on 16 vCPUs (AMD EPYC)."]}}